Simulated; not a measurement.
{"formula": "Tl2InBr3", "space_group": "R-3c", "property": "spin–orbit splittings at the band edges", "method": {"name": "r²SCAN with spin–orbit coupling", "program": "dft", "known_error": "In our tests on 11 semiconductors with no atom heavier than tellurium, r²SCAN's split-off energies were typically 5% under the measured ones (in Carrier and Wei, arXiv:cond-mat/0403409), while its gaps are usually too narrow, and its spin splittings have had only one test against measurement (Sakano et al., arXiv:1205.3005)."}, "notes": ["The bands, and so the gap, were made self-consistent with spin–orbit coupling, with no atom moved.", "The crystal has an inversion, which with time reversal keeps every level twofold, so no band's spins are split.", "Coordinates of k are in the reciprocal axes of the conventional cell.", "The remaining notes are on the crystal's structure and ground state.", "Without spin–orbit coupling, the gap in r²SCAN+rVV10 of a halide of Tl or Pb is typically about 10% too narrow.", "With spin–orbit coupling a gap in r²SCAN+rVV10 is usually too narrow, so it needn't be nearer the real one than the gap without."], "values": {"r²SCAN_gap_without_the_coupling_eV": 1.51, "r²SCAN_gap_with_the_coupling_eV": 1.36, "valence_top_at": "Γ", "conduction_bottom_at": "zone-boundary point k = (0, 0.5, 1)", "valence_spin_splitting_meV": 0, "valence_spin_splitting_coefficient_α_eV_Å": 0, "conduction_spin_splitting_meV": 0, "conduction_spin_splitting_coefficient_α_eV_Å": 0}, "structure": {"cell": {"a": 7.712, "c": 24.691}, "sites": [["Tl", "12c", 0, 0, 0.1675], ["In", "6b", 0, 0, 0], ["Br", "18e", 0.3383, 0, 0.25]], "relaxed_in": "r²SCAN+rVV10", "starting_structure": "a calculated one from the Alexandria database"}, "ground_state": {"method": "r²SCAN+rVV10", "program": "dft", "energy_above_hull_meV_per_atom": 56, "magnetic_order": "none"}, "notes_on_the_results": {"notes": ["Without the coupling, neither edge is a threefold level that lies clear of the other bands, so no split-off energy is given."]}, "run_times": {"this_property": ["r²SCAN single point, 2 runs (12 atoms): 6 s (25 k-points) and 14 s (108 k-points) on 4 vCPUs (Intel Xeon).", "r²SCAN single point with band energies, 2 runs (12 atoms, 25 k-points): 14 s (bands at 21 k-points) and 16 s (bands at 38 k-points) on 4 vCPUs (Intel Xeon).", "r²SCAN+SOC single point with band energies (12 atoms, 25 k-points, with a search for the band edges over many further k-points): 15 s on 16 vCPUs (Intel Xeon).", "Together these used 7.3 vCPU-minutes."]}}